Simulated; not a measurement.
{"material": "HfO2 with Gd on 6.25% of the cation sites and compensating vacancies on 1.56% of the O sites, as a (111) film at +1% biaxial strain", "series": ["Fluorite oxides with 2 Gd on cation sites and 1 anion vacancy, in a cell of 32 formula units, as a (111) film at +1% strain: the host changes", "HfO2 with 2 X on cation sites and 1 anion vacancy, in a cell of 32 formula units, as a (111) film at +1% strain: the element X changes", "HfO2 with 2 Gd on cation sites and 1 anion vacancy, in a cell of 32 formula units, as a (111) film: the strain changes"], "method": "Plane-wave PAW DFT in our DFT code, with static nuclei, in a neutral periodic cell of 32 formula units, Hf30Gd2O63. Structures were searched with the learned potential PET-MAD, which also proposed the steps, and relaxed on r²SCAN+rVV10's forces at the k-point (¼, ¼, ¼). Values in r²SCAN, PBEsol and LDA are each relaxed again in that functional, on its own lattice, and HSE06's are single points on the r²SCAN+rVV10 structures. Energies, gaps and charges are taken on four k-points that include Γ, after a search for lower electronic states, which also tries spin in the main method, and in the others if the gap is narrow. A gap is between the last filled and the first empty level there, a defect's included. The smooth cutoff is centred at 570 eV, or 510 eV in HSE06. The film is a bulk cell with no surfaces, whose plane is held at this strain from the same composition's stress-free polar phase (positive is tensile). It can stretch and shear out of that plane. The polar phase's long axis is a, its polar and spacer layers alternate along b, and its polar axis is c. Space groups are those of the pure oxides. The starting state was tested for a plateau by relaxing its atoms further, towards 0.001 eV/Å, and then its cell if they moved, and any fall of over 0.5 meV per formula unit was kept. The reversed states and any minimum on a route weren't tested so. The cations are in one fixed quasi-random arrangement. The 4f shell of Gd is held in the core. Coordinations are Hoppe's effective ones, with their weighted bond lengths. The dopants' and vacancies' sites aren't searched again in the reversed state, so it can differ in energy. Uniform reversal is a climbing elastic band on which the rows of anions along c are held in step, as is the ions' net shift along a and b. The atoms are otherwise free. A barrier is its top over the starting state. That top wasn't tested for a second unstable direction, so a lower way may lie beside it. The polarisation is half the charge that a reversal moves along c, by Berry phases. Those phases, and the images' and the reversed state's energies, are at (¼, ¼, ¼). The steepest slope is the field along c at which the band's own path would run downhill throughout. Nothing is relaxed in a field, so it only estimates the intrinsic coercive field. Real films switch by nuclei and moving walls, at lower fields. The free path holds no atoms, and its barrier depends on the cell's size. It was searched with PET-MAD, on which its way between the saddles rests. The other methods have only the saddle that is highest in the main one.", "known_errors": ["The checks against measurements give mean differences, for r²SCAN+rVV10 unless another method is named. Our marks were set beforehand. A value's is in brackets, and changes between compositions or stresses have to be within 50% of their size, with 80% going the right way.", "The polarisation by the tetragonal route, against spontaneous ones inferred from Y-doped HfO2 films: 12% off on 3 values (mark 20%). This met our marks.", "That polarisation, against √3 times the remanent one of (111) HfO2 films with Ce, Y or Zr: 2.1 times as large on 5 values (mark 20%); the changes are 46% off; 2 of 2 go the right way. This missed our marks. A remanent value counts only the part of a film that is polar and switches.", "The steepest slope of a uniform reversal's energy against its polarisation, on the route where it's least, against the coercive fields along c of (111) HfO2 films with Ce, Y or Zr: 7.7 times as large on 5 values (mark 50%). This missed our marks. Films switch by nuclei and moving walls.", "Barriers have no measured values. Other dopants weren't checked, nor the effects of vacancies or strain.", "VASP's r²SCAN+rVV10 differs by 4% on 22 barriers (of 74 meV per formula unit on average).", "In undoped crystals, on 24 barriers (of 106 meV per formula unit on average), the differences from the RPA are 5% for r²SCAN+rVV10, 7% for r²SCAN, 5% for PBEsol, 9% for LDA and 12% for HSE06.", "The free path is searched twice, the second time harder, and the lower sound one is kept. ", "Our DFT code warns that the Berry phases' mesh is coarse, but 2×2×4 k-points changed 15 polarisations by 0.3% at most.", "Another quasi-random arrangement of the dopants changed 48 uniform barriers by 11% on average, and 37 meV per formula unit at most."], "doubts": ["Some of these results are doubtful; see the notes after them."], "starting_state": {"r²SCAN+rVV10": {"a_b_c_A": [5.269, 5.059, 5.096], "angles_deg": [90.7, 90.7, 90.7], "volume_per_cation_site_A3": 33.95, "by_element": {"Gd": {"coordination": 6.4, "bond_A": 2.299, "bader_charge_e": 2.2}, "Hf": {"coordination": 6.6, "bond_A": 2.135, "bader_charge_e": 2.73}, "O": {"coordination": 3.4, "bond_A": 2.14, "bader_charge_e": -1.37}}, "mean_anion_shifts_from_fluorite_A": {"tetragonal_along_a": 0.348, "polar_along_c": 0.265, "antipolar_along_c": 0.266}, "mean_stress_in_the_plane_GPa": 3.7}, "gap_eV": {"r²SCAN+rVV10": 3.84, "HSE06": 4.95}}, "uniform_reversal": {"by the tetragonal structure": {"motion": "The threefold oxygens go back through their fluorite sites, and the same layers end polar.", "barrier_meV_per_formula_unit": {"r²SCAN+rVV10": 66.8, "r²SCAN": 66.4, "PBEsol": 61.1, "LDA": 59.1, "HSE06": 65.3}, "polarisation_uC_per_cm2": {"r²SCAN+rVV10": 46.9, "r²SCAN": 44.9, "PBEsol": 47.2, "LDA": 49.5}, "steepest_slope_as_a_field_there_and_back_MV_per_cm": {"r²SCAN+rVV10": [13.1, 12.2], "r²SCAN": [12.9, 12.0], "PBEsol": [12.6, 11.5], "LDA": [12.7, 12.5]}, "reversed_state's_energy_meV_per_formula_unit": {"r²SCAN+rVV10": 21.4, "r²SCAN": 20.7, "PBEsol": 18.5, "LDA": 18.9}, "r²SCAN+rVV10": {"band": "It began as a straight one by the undistorted tetragonal structure, since a band by way of the relaxed tetragonal minimum was higher.", "polarisation_normal_to_the_film_uC_per_cm2": 27.0, "anions'_mean_travel_against_the_cations_A": 0.521, "effective_charge_of_an_anion_over_that_travel_e": -1.94, "images": {"charge_switched_uC_per_cm2": [0.0, 5.6, 11.4, 17.8, 25.4, 35.5, 42.8, 49.6, 56.0, 63.0, 70.1, 76.8, 82.9, 88.4, 93.8], "energy_meV_per_formula_unit": [0.0, 5.8, 20.2, 37.5, 51.7, 56.5, 55.8, 58.4, 63.4, 66.7, 64.7, 55.1, 40.5, 27.1, 21.4], "largest_force_left_eV_per_A": 0.06}}, "top": {"r²SCAN+rVV10": {"a_b_c_A": [5.234, 5.082, 5.074], "angles_deg": [90.6, 91.4, 90.8], "volume_per_cation_site_A3": 33.73, "by_element": {"Gd": {"coordination": 6.9, "bond_A": 2.298, "bader_charge_e": 2.2}, "Hf": {"coordination": 6.3, "bond_A": 2.13, "bader_charge_e": 2.73}, "O": {"coordination": 3.2, "bond_A": 2.137, "bader_charge_e": -1.37}}, "mean_anion_shifts_from_fluorite_A": {"tetragonal_along_a": 0.281, "polar_along_c": -0.078, "antipolar_along_c": -0.06}, "mean_stress_in_the_plane_GPa": 1.7}, "gap_eV": {"r²SCAN+rVV10": 4.11, "HSE06": 5.23}}}, "with the layers changing roles": {"motion": "The spacer layers turn polar as the polar ones turn into spacers. Halfway is the Pbcn structure, or the tetragonal one where the antipolar shift vanishes.", "barrier_meV_per_formula_unit": {"r²SCAN+rVV10": 85.5, "r²SCAN": 62.9, "HSE06": 59.2}, "HSE06_along_the_band": {"about": "The r²SCAN+rVV10 top is image 6, where the start is 0. HSE06 was run on each inner image whose r²SCAN+rVV10 energy over the start is positive and exceeds 80% of HSE06's at that top, and its highest counts as its top. Its own path wasn't relaxed.", "energy_by_image_meV_per_formula_unit": {"3": 39.9, "4": 50.1, "5": 55.7, "6": 59.2, "7": 59.2, "8": 55.4, "9": 48.1}}, "another_way": "In r²SCAN+rVV10 this band keeps an antipolar shift halfway, as the Pbcn structure does. A second band to the same state, begun by the tetragonal structure, has a barrier of 57.5 meV per formula unit. So this route's other values aren't for the lowest way to that state. It's also under the other routes' barriers to reversal.", "polarisation_uC_per_cm2": {"r²SCAN+rVV10": 46.0, "r²SCAN": 43.7, "PBEsol": 46.2, "LDA": 48.8}, "steepest_slope_as_a_field_there_and_back_MV_per_cm": {"r²SCAN+rVV10": [15.5, 13.4], "r²SCAN": [13.2, 12.0]}, "reversed_state's_energy_meV_per_formula_unit": {"r²SCAN+rVV10": 16.3, "r²SCAN": 14.6, "PBEsol": 15.4, "LDA": 17.5}, "no_field": "In PBEsol and LDA the band takes another way, or is too irregular for one.", "antipolar_shift_near_halfway_A": {"r²SCAN+rVV10": 0.25, "r²SCAN": 0.3, "PBEsol": 0.06, "LDA": 0.03}, "r²SCAN+rVV10": {"polarisation_normal_to_the_film_uC_per_cm2": 26.4, "anions'_mean_travel_against_the_cations_A": 0.511, "effective_charge_of_an_anion_over_that_travel_e": -1.94, "images": {"charge_switched_uC_per_cm2": [0.0, 7.3, 15.2, 23.0, 30.7, 38.5, 46.7, 53.8, 61.2, 69.3, 77.2, 84.9, 92.0], "energy_meV_per_formula_unit": [0.0, 10.7, 35.4, 58.6, 74.0, 82.6, 85.6, 83.2, 75.8, 64.1, 47.2, 26.0, 16.3], "largest_force_left_eV_per_A": 0.07}}, "top": {"r²SCAN+rVV10": {"a_b_c_A": [5.418, 5.033, 5.152], "angles_deg": [90.3, 88.5, 89.3], "volume_per_cation_site_A3": 35.11, "by_element": {"Gd": {"coordination": 6.2, "bond_A": 2.301, "bader_charge_e": 2.21}, "Hf": {"coordination": 5.8, "bond_A": 2.093, "bader_charge_e": 2.73}, "O": {"coordination": 2.9, "bond_A": 2.101, "bader_charge_e": -1.37}}, "mean_anion_shifts_from_fluorite_A": {"tetragonal_along_a": 0.409, "polar_along_c": 0.005, "antipolar_along_c": 0.252}, "mean_stress_in_the_plane_GPa": 1.3}, "gap_eV": {"r²SCAN+rVV10": 4.0, "HSE06": 5.11}}}, "across the cation planes": {"motion": "The threefold oxygens go on through a plane of cations, by the Pbcm structure. That moves charge the opposite way to the other two routes.", "barrier_meV_per_formula_unit": {"r²SCAN+rVV10": 165.6, "r²SCAN": 176.3, "PBEsol": 165.0, "LDA": 164.7, "HSE06": 191.0}, "polarisation_uC_per_cm2": {"r²SCAN+rVV10": 68.2, "r²SCAN": 69.6, "PBEsol": 68.1, "LDA": 67.9}, "steepest_slope_as_a_field_there_and_back_MV_per_cm": {"r²SCAN+rVV10": [19.4, 18.6], "r²SCAN": [19.8, 19.2], "PBEsol": [19.5, 18.9], "LDA": [20.4, 19.6]}, "reversed_state's_energy_meV_per_formula_unit": {"r²SCAN+rVV10": 1.1, "r²SCAN": 1.1, "PBEsol": 0.5, "LDA": 0.3}, "r²SCAN+rVV10": {"polarisation_normal_to_the_film_uC_per_cm2": 39.2, "anions'_mean_travel_against_the_cations_A": 0.721, "effective_charge_of_an_anion_over_that_travel_e": -2.04, "images": {"charge_switched_uC_per_cm2": [0.0, 7.5, 17.6, 30.9, 47.3, 65.5, 85.5, 103.3, 117.8, 128.8, 136.4], "energy_meV_per_formula_unit": [0.0, 10.2, 48.3, 99.1, 146.3, 165.3, 147.5, 104.1, 50.5, 12.1, 1.1], "largest_force_left_eV_per_A": 0.05}}, "top": {"r²SCAN+rVV10": {"a_b_c_A": [5.313, 5.002, 5.033], "angles_deg": [92.1, 90.9, 90.8], "volume_per_cation_site_A3": 33.41, "by_element": {"Gd": {"coordination": 6.4, "bond_A": 2.326, "bader_charge_e": 2.2}, "Hf": {"coordination": 6.1, "bond_A": 2.12, "bader_charge_e": 2.71}, "O": {"coordination": 3.1, "bond_A": 2.115, "bader_charge_e": -1.36}}, "mean_anion_shifts_from_fluorite_A": {"tetragonal_along_a": 0.349, "polar_along_c": 0.604, "antipolar_along_c": 0.602}, "mean_stress_in_the_plane_GPa": 4.6}, "gap_eV": {"r²SCAN+rVV10": 3.89, "HSE06": 4.93}}}}, "easiest_uniform_route": {"r²SCAN+rVV10": "with the layers changing roles", "r²SCAN": "with the layers changing roles", "note": "r²SCAN+rVV10 counts the second band with the layers changing roles. The other methods have only the first bands."}, "lowest_free_path_found": {"search": "PET-MAD relaxed 14 paths, towards 3 reversed states. The one that was kept, by its r²SCAN+rVV10 top, began as the route with the layers changing roles, taken as a moving front. It has 1 high summit in PET-MAD, of which r²SCAN+rVV10 refined 1. No path began from the second, lower band with the layers changing roles, which might have led to a lower one.", "barrier_meV_per_formula_unit": {"r²SCAN+rVV10": 40.0, "HSE06": 37.0}, "r²SCAN+rVV10": {"barrier_eV_per_cell": 1.28, "barrier_over_the_lowest_uniform_one": 0.7, "rows_of_oxygen_at_the_top": {"under a fifth of the way": 7, "on their way": 4, "over four fifths of the way": 5}}, "top": {"r²SCAN+rVV10": {"a_b_c_A": [5.211, 5.093, 5.084], "angles_deg": [90.4, 91.5, 91.0], "volume_per_cation_site_A3": 33.72, "by_element": {"Gd": {"coordination": 6.9, "bond_A": 2.321, "bader_charge_e": 2.21}, "Hf": {"coordination": 6.4, "bond_A": 2.123, "bader_charge_e": 2.73}, "O": {"coordination": 3.3, "bond_A": 2.132, "bader_charge_e": -1.37}}, "mean_anion_shifts_from_fluorite_A": {"tetragonal_along_a": 0.294, "polar_along_c": 0.021, "antipolar_along_c": 0.078}, "mean_stress_in_the_plane_GPa": -0.4}, "gap_eV": {"r²SCAN+rVV10": 4.43, "HSE06": 5.53}}}, "changes": {"from": "HfO2 with Gd on 6.25% of the cation sites and compensating vacancies on 1.56% of the O sites, as a (111) film at 0% biaxial strain", "the barrier to uniform reversal by the tetragonal structure, in meV per formula unit": {"r²SCAN+rVV10": 7.5, "r²SCAN": 8.3, "PBEsol": 5.9, "LDA": 4.2, "HSE06": 11.7, "methods_agree_on_the_sign": "yes"}, "the barrier to uniform reversal with the layers changing roles, in meV per formula unit": "Not compared, as the two cases' bands pass by different structures halfway.", "the barrier to uniform reversal across the cation planes, in meV per formula unit": {"r²SCAN+rVV10": 5.1, "r²SCAN": 4.8, "PBEsol": 4.4, "LDA": 5.3, "HSE06": 5.2, "methods_agree_on_the_sign": "yes"}, "the barrier on the lowest free path found, in meV per formula unit": {"r²SCAN+rVV10": -8.3, "HSE06": -7.3, "methods_agree_on_the_sign": "yes among these, but there is no value in r²SCAN, PBEsol and LDA", "note": "The two paths lead to different reversed states, by different routes, which the methods can rank differently."}, "the polarisation that reverses by the tetragonal structure, in μC/cm²": {"r²SCAN+rVV10": -2.2, "r²SCAN": -2.4, "PBEsol": -2.2, "LDA": -2.1, "methods_agree_on_the_sign": "yes"}, "the polarisation that reverses across the cation planes, in μC/cm²": {"r²SCAN+rVV10": 1.3, "r²SCAN": 1.4, "PBEsol": 1.2, "LDA": 1.1, "methods_agree_on_the_sign": "yes"}}, "r²SCAN+rVV10_structure_at_the_top_by_the_tetragonal_structure": {"cell_A": [[10.467, -0.011, -0.106], [-0.14, 10.162, -0.106], [-0.14, -0.011, 10.148]], "fractional_positions": {"Gd": "0.9911 0.0039 0.0234; 0.2492 0.5054 0.2764", "Hf": "0.9948 0.0041 0.5266; 0.0120 0.2469 0.2768; 0.9976 0.2582 0.7744; 0.9939 0.5081 0.0269; 0.9977 0.5000 0.5230; 0.0105 0.7523 0.2719; 0.0029 0.7483 0.7731; 0.2538 0.9975 0.2727; 0.2519 0.9949 0.7676; 0.2346 0.2357 0.0080; 0.2440 0.2398 0.5260; 0.2506 0.4994 0.7725; 0.2442 0.7511 0.0205; 0.2449 0.7418 0.5262; 0.4929 0.0080 0.0234; 0.4950 0.0066 0.5261; 0.5147 0.2434 0.2789; 0.4996 0.2574 0.7745; 0.5095 0.5145 0.0124; 0.4958 0.5059 0.5220; 0.5101 0.7482 0.2737; 0.4992 0.7582 0.7694; 0.7578 0.0022 0.2744; 0.7525 0.9974 0.7662; 0.7406 0.2477 0.0230; 0.7473 0.2429 0.5250; 0.7564 0.5030 0.2720; 0.7552 0.5017 0.7699; 0.7439 0.7552 0.0174; 0.7475 0.7413 0.5203", "O": "0.1497 0.1275 0.1527; 0.1045 0.1120 0.3961; 0.1470 0.1148 0.6443; 0.1050 0.1331 0.8907; 0.1030 0.3693 0.1362; 0.1520 0.3583 0.3997; 0.0940 0.3683 0.6418; 0.1519 0.3745 0.8887; 0.1415 0.6287 0.1374; 0.1028 0.6221 0.4017; 0.1481 0.6176 0.6486; 0.0980 0.6219 0.8941; 0.1061 0.8683 0.1448; 0.1701 0.8616 0.3859; 0.0933 0.8635 0.6328; 0.1516 0.8679 0.8823; 0.3937 0.1572 0.1378; 0.3563 0.1340 0.3982; 0.3966 0.1283 0.6499; 0.3463 0.1217 0.8939; 0.4169 0.3876 0.3690; 0.3453 0.3807 0.6355; 0.3963 0.3767 0.9034; 0.4004 0.6209 0.1395; 0.3656 0.6467 0.4023; 0.3978 0.6265 0.6471; 0.3507 0.6301 0.8924; 0.3446 0.8939 0.1282; 0.4204 0.8964 0.3733; 0.3480 0.8798 0.6347; 0.4011 0.8822 0.8844; 0.6432 0.1181 0.1468; 0.6092 0.1104 0.3979; 0.6453 0.1214 0.6467; 0.5916 0.1351 0.8996; 0.5757 0.3691 0.1336; 0.6681 0.3563 0.3789; 0.5927 0.3664 0.6325; 0.6494 0.3816 0.8876; 0.6520 0.6218 0.1421; 0.6069 0.6113 0.3930; 0.6478 0.6185 0.6434; 0.6026 0.6348 0.8910; 0.5876 0.8644 0.1291; 0.6674 0.8545 0.3760; 0.5951 0.8678 0.6326; 0.6470 0.8822 0.8876; 0.8853 0.1469 0.1517; 0.8567 0.1304 0.4010; 0.8976 0.1314 0.6465; 0.8401 0.1352 0.8897; 0.8361 0.3953 0.1264; 0.9115 0.3870 0.3792; 0.8460 0.3816 0.6370; 0.9027 0.3848 0.8866; 0.8990 0.6361 0.1458; 0.8555 0.6312 0.3953; 0.8975 0.6294 0.6432; 0.8492 0.6271 0.8968; 0.8384 0.8838 0.1373; 0.9172 0.8895 0.3777; 0.8418 0.8879 0.6232; 0.8899 0.8723 0.8730"}}, "notes_on_the_results": {"doubts": ["In PBEsol the band with the layers changing roles settled on another way than in r²SCAN+rVV10, so its top (52.3 meV per formula unit) isn't counted as this route's barrier.", "In LDA the band with the layers changing roles settled on another way than in r²SCAN+rVV10, so its top (51.9 meV per formula unit) isn't counted as this route's barrier.", "r²SCAN+rVV10 found no saddle near the free path's top, which was only relaxed across PET-MAD's path, and wasn't relaxed in other functionals.", "The free path's top lies at 1.88 eV a cell in PET-MAD and 1.28 in r²SCAN+rVV10, where an atom has moved 0.78 Å from the path. So the search is a poor guide here, and it wasn't tested that this saddle still joins the two states."]}, "run_times": ["tighter r²SCAN+rVV10 relaxations of the phases in our DFT code, 7 runs (95 atoms): 62 to 96 s each on 8 vCPUs (AMD EPYC, AMD EPYC 9755, Intel Xeon).", "one route's r²SCAN+rVV10 relaxations and elastic bands in our DFT code, with starts and steps from PET-MAD, 5 runs (95 atoms): 942 to 2,721 s each on 8 vCPUs (AMD EPYC 9755, Intel Xeon 6975P-C).", "a search for paths with PET-MAD, and its r²SCAN+rVV10 saddles in our DFT code, 2 runs (95 atoms): 1,310 to 1,922 s each on 16 vCPUs (AMD EPYC 9755, Intel Xeon 6975P-C).", "r²SCAN+rVV10 single points in our DFT code, with a search for lower electronic states and Bader charges (95 atoms): 1,865 s on 8 vCPUs (AMD EPYC).", "the phases, bands and saddle relaxed again in r²SCAN, in our DFT code, with steps from PET-MAD, 2 runs (95 atoms): 114 to 2,584 s each on 8 vCPUs (AMD EPYC, AMD EPYC 9755).", "tighter r²SCAN relaxations of the phases in our DFT code, 2 runs (95 atoms): 48 to 328 s each on 8 vCPUs (AMD EPYC, AMD EPYC 9755).", "r²SCAN single points in our DFT code, with a search for lower electronic states (95 atoms): 1,066 s on 8 vCPUs (AMD EPYC 9755).", "the phases, bands and saddle relaxed again in PBEsol, in our DFT code, with steps from PET-MAD, 2 runs (95 atoms): 89 to 2,426 s each on 8 vCPUs (AMD EPYC, AMD EPYC 9755).", "tighter PBEsol relaxations of the phases in our DFT code, 2 runs (95 atoms): 40 to 357 s each on 8 vCPUs (AMD EPYC, Intel Xeon 6975P-C).", "PBEsol single points in our DFT code, with a search for lower electronic states (95 atoms): 356 s on 8 vCPUs (AMD EPYC).", "the phases, bands and saddle relaxed again in LDA, in our DFT code, with steps from PET-MAD, 2 runs (95 atoms): 121 to 2,884 s each on 8 vCPUs (AMD EPYC, AMD EPYC 9755).", "tighter LDA relaxations of the phases in our DFT code, 2 runs (95 atoms): 37 to 220 s each on 8 vCPUs (AMD EPYC, AMD EPYC 9755).", "LDA single points in our DFT code, with a search for lower electronic states (95 atoms): 619 s on 8 vCPUs (AMD EPYC 9755).", "HSE06 single points in our DFT code, with a search for lower electronic states, 3 runs (95 atoms): 77 to 107 s each on one H100.", "r²SCAN+rVV10 single points in our DFT code, with a search for lower electronic states and Berry phases (95 atoms): 2,811 s on 8 vCPUs (AMD EPYC 9755).", "r²SCAN single points in our DFT code, with a search for lower electronic states and Berry phases (95 atoms): 3,574 s on 8 vCPUs (AMD EPYC 9755).", "PBEsol single points in our DFT code, with a search for lower electronic states and Berry phases (95 atoms): 2,045 s on 8 vCPUs (AMD EPYC 9755).", "LDA single points in our DFT code, with a search for lower electronic states and Berry phases (95 atoms): 2,072 s on 8 vCPUs (AMD EPYC 9755).", "r²SCAN+rVV10 single points in our DFT code, with a search for lower electronic states (95 atoms): 212 s on 8 vCPUs (AMD EPYC 9755)."]}